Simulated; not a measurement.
{"formula": "WNi4Pt", "space_group": "F-43m", "property": "magnetic ground state among collinear orders", "method": {"name": "r²SCAN", "program": "dft", "known_error": "On metals of V to Ni other than oxides and halides in our tests, it told rightly whether a magnet has a net moment or is an antiferromagnet in 82 of 96, made strong magnets' net moments 14% too large on average, and gave moments to 13 of 22 that have no magnetic order. Its competing phases and elements may have used any of our builds. Put on one zero, their energies agreed within 0.13 meV per atom in nine of ten, but about one magnetic run in fifty ended in another state."}, "notes": ["The moments are spins alone, and a site's is that within a sphere whose radius is about 0.4 of its atom's shortest bond.", "The values with spin–orbit coupling rest on a further run, with no atom moved and the spins started along c. All the others leave it out.", "The polarisation is averaged over about 0.1 eV.", "Moments that are too large can reverse the polarisation's sign, as they do in iron.", "In our tests r²SCAN made most magnetic metals' net moments too large, a few by over half. A weak moment can be several times too large, and even a large one may not be real."], "caution": "Some of these results are doubtful; see the notes after them.", "values": {"magnetic_order": "ferromagnetic", "kind_of_order_is_decided_in_this_method": true, "net_moment_μB_per_formula_unit": 1.16, "magnetisation_T": 0.19, "site_moments_μB": {"Ni": 0.33}, "spin_polarisation_at_fermi_level_percent": 6, "with_spin_orbit": {"sizes_of_spin_moments_μB": {"Ni": 0.35}, "net_spin_moment_μB_per_formula_unit": 1.26}, "without_it_on_the_same_k_points": {"sizes_of_spin_moments_μB": {"Ni": 0.34}, "net_spin_moment_μB_per_formula_unit": 1.25}, "list_of_orders": [{"order": "parallel spins", "energy_meV_per_magnetic_atom": 0}, {"order": "spins opposed in half of the Ni–Ni pairs at 4.02 Å (0.2 μB on only 3/4 of the Ni)", "energy_meV_per_magnetic_atom": 4.3}, {"order": "no moments", "energy_meV_per_magnetic_atom": 6.1}]}, "structure": {"cell": {"a": 6.569}, "sites": [["W", "4a", 0, 0, 0], ["Ni", "16e", 0.6251, 0.6251, 0.6251], ["Pt", "4c", 0.25, 0.25, 0.25]], "relaxed_in": "r²SCAN", "starting_structure": "a calculated one from the Alexandria database"}, "ground_state": {"method": "r²SCAN", "program": "dft", "energy_above_hull_meV_per_atom": 22}, "notes_on_the_results": {"notes": ["By their coarse meshes of k-points, the list's energies can be several meV off.", "DFT often gives a metal weak moments that the real one lacks, so this one's may not be real.", "This is the lowest state found from eight collinear starts. The list's distances and energies, per Ni, are from rougher runs with fewer k-points, on the structure relaxed from parallel spins. With the two compared states relaxed and with the full k-points, the best other state lies 4.6 meV per Ni higher."]}}